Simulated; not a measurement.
{"formula": "Zr2Pd2GaBi", "space_group": "I-42d", "property": "surface energy and band edges", "of": {"face": "(0 0 1)", "termination": "half a plane of Pd, with Zr at 1.49 Å beneath it as cut"}, "method": {"name": "r²SCAN on a slab, with HSE06 for the band edges that are marked so", "program": "dft", "known_error": "In our tests on ten faces, ionisation energies were on average 0.4 eV off in HSE06 and 0.8 in r²SCAN, and up to 1.1 and 1.7 too low (MgO), and seven faces' affinities 0.3 and 0.4 eV off on average, and up to 0.9 and 1.2; the surface energy is untested."}, "notes": ["The band edges given are the crystal's own.", "The surface stress is rough: in our test on one face of a metal, it went from 0.8 to 1.9 N/m with the mesh and the thickness.", "The cut leaves half of one plane on each side, and a face that ends in a whole plane can have very different values.", "The slab is bare and stoichiometric. A learned potential (PET-OMat) chose its cut and starting positions, from which r²SCAN relaxed it, with its middle held. A reconstruction may have been missed.", "The remaining notes are on the crystal's structure and ground state.", "Without spin–orbit coupling, the gap in r²SCAN of a compound of Pb, Bi or Po can be far wider than the real one, as it is in PbTe and Bi₂Te₃."], "caution": "Some of these results are doubtful; see the notes after them.", "structure": {"cell": {"a": 6.333, "c": 12.608}, "sites": [["Zr", "8c", 0, 0, 0.2434], ["Pd", "8d", 0.2371, 0.25, 0.125], ["Ga", "4a", 0, 0, 0], ["Bi", "4b", 0, 0, 0.5]], "relaxed_in": "r²SCAN", "starting_structure": "a calculated one from the Open Quantum Materials Database", "slab": {"atoms": 36, "thickness_A": 18.9, "surface_cell": {"a": 6.33, "b": 6.33, "gamma": 90.0}}}, "values": {"surface_energy_J_per_m2": 1.61, "ionisation_energy_eV": 4.3, "electron_affinity_eV": 3.74, "ionisation_energy_hse06_eV": 4.35, "electron_affinity_hse06_eV": 3.7, "work_function_eV": 3.74, "gap_at_face_eV": 0.0, "tensile_surface_stress_averaged_over_directions_N_per_m": 2.0, "outer_atoms_move_out_from_slab_middle_A": {"Pd": -0.34}}, "ground_state": {"method": "r²SCAN", "program": "dft", "energy_above_hull_meV_per_atom": 0, "magnetic_order": "none"}, "notes_on_the_results": {"notes": ["The face has states of its own at the Fermi level. Moments or a larger reconstruction could open a gap and lower the energy.", "HSE06 was run on a mesh that is coarse for a slab with no gap, so its band edges are less sure.", "The cut breaks 10.0 Zr–Pd (2.64 to 2.83 Å), 5.0 Pd–Bi (2.79 Å), 5.0 Pd–Ga (2.69 Å), 5.0 Zr–Bi (3.23 Å) and 5.0 Zr–Ga (3.07 Å) bonds per nm², for the two new faces together.", "The values leave out spin–orbit coupling, which takes the crystal's gap from 0.56 to 0.53 eV, and can move both band edges.", "Another cut of this face gives 1.66 J/m², as the mean of its two sides."]}, "run_times": {"this_property": ["The learned potential PET-OMat, first guess at the structure, which DFT may not use (12 atoms): 9 s on 4 vCPUs (AMD EPYC).", "The learned potential PET-OMat, screening and relaxations of candidate slabs, 4 runs (at most 128 atoms): from 34 s (1 face) to 5.3 min (13 faces) on 16 vCPUs, summing to 7.6 min.", "r²SCAN single point, 18 runs: from 13 s (24 atoms, 25 k-points, cell with vacuum) to 3.7 min (36 atoms, 81 k-points, cell with vacuum) on 16 vCPUs, summing to 20 min.", "r²SCAN single point, 7 runs: from 31 s (12 atoms, 128 k-points) to 2.7 min (24 atoms, 60 k-points) on 4 vCPUs (Intel Xeon), summing to 8.2 min.", "r²SCAN relaxation in a fixed cell, 11 runs (cell with vacuum): from 19 s (24 atoms, 16 k-points, 5 steps) to 4.5 min (36 atoms, 36 k-points, 5 steps) on 16 vCPUs, summing to 11 min.", "r²SCAN single point with band energies, 4 runs (cell with vacuum): from 50 s (36 atoms, 20 k-points, bands at 20 k-points) to 3.9 min (60 atoms, 16 k-points, bands at 20 k-points) on 16 vCPUs, summing to 9.1 min.", "r²SCAN single point with band energies (12 atoms, 75 k-points, bands at 1 k-point): 23 s on 4 vCPUs (Intel Xeon).", "HSE06 single point with band energies (12 atoms, 75 k-points, bands at 1 k-point): 33 s on 16 vCPUs (Intel Xeon).", "HSE06 single point, 5 runs (cell with vacuum): from 95 s to 5.2 min (both of those: 24 atoms, 9 k-points) on 16 vCPUs, summing to 16 min.", "Together these used 18 vCPU-hours.", "These runs were for 5 cuts of its faces together."]}}